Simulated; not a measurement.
{"formula": "RbBiCr4O14", "space_group": "P2_1/c", "property": "point defect", "of": {"defect": "Pb on Bi's site"}, "method": {"name": "DD-RSH-CAM supercell at one k-point, with the atoms held where r²SCAN left them after a search in PBEsol, and corrected for its size", "program": "VASP 6.6.1, with our DFT code for the band gap and the permittivities, and pydefect 0.10.1 for the correction", "known_error": "Four deep acceptors' levels were 0.4 to 1.2 eV deeper than measured."}, "notes": ["Charges from +1 to −1 were calculated, in a supercell of 160 atoms whose images lie 12.0 Å apart. There, at one mean-value k-point, away from Γ, VASP relaxed nine defect structures with PBEsol, and then, with r²SCAN, the best at each charge that the defect held. A relaxation stops, often at its first step in the second functional, once it is predicted to gain under 4 meV more in the first or 8 meV in the second, and that gain is counted. One that runs out of steps may have up to 50 meV left. The size correction (after Kumagai and Oba) uses a static permittivity of 8 to 22 by axis.", "Spin–orbit coupling is left out, and could move a level in the 6p shell of Pb by half an eV or more, though hardly one in its 6s shell.", "Only the nearest neighbours are listed, so longer bonds may be left out."], "caution": "Some of these results are doubtful; see the notes after them.", "values": {"host_band_gap_eV": 4.85, "stable_charges": [1, -1], "transition_levels": [{"charges": "+1/-1", "above_valence_band_eV": 2.14, "below_conduction_band_eV": 2.71}]}, "structure": {"cell": {"a": 8.88, "b": 17.04, "c": 8.3, "beta": 91.71}, "sites": [["Rb", "4e", -0.0029, 0.1234, 0.2639], ["Bi", "4e", 0.4913, 0.1245, 0.2911], ["Cr", "4e", 0.2341, 0.0518, 0.6315], ["Cr", "4e", 0.2695, 0.7033, 0.8377], ["Cr", "4e", 0.2846, 0.1845, 0.9159], ["Cr", "4e", 0.2984, 0.5589, 0.5871], ["O", "4e", 0.0566, 0.0476, 0.6387], ["O", "4e", 0.1267, 0.7066, 0.9466], ["O", "4e", 0.126, 0.2217, 0.8736], ["O", "4e", 0.1637, 0.5176, 0.4907], ["O", "4e", 0.2243, 0.6444, 0.6706], ["O", "4e", 0.2794, 0.1, 0.4705], ["O", "4e", 0.3035, 0.5369, 0.1335], ["O", "4e", 0.2933, 0.1607, 0.1086], ["O", "4e", 0.308, 0.7071, 0.2755], ["O", "4e", 0.3096, 0.1007, 0.7994], ["O", "4e", 0.3663, 0.5016, 0.7269], ["O", "4e", 0.4099, 0.6643, 0.9348], ["O", "4e", 0.4172, 0.2449, 0.8711], ["O", "4e", 0.4299, 0.5839, 0.4642]], "relaxed_in": "r²SCAN", "starting_structure": "a measured one from the Crystallography Open Database"}, "ground_state": {"method": "r²SCAN", "program": "our DFT code", "energy_above_hull_meV_per_atom": 1, "magnetic_order": "none"}, "notes_on_the_results": {"notes": ["VASP then ran DD-RSH-CAM on four of the defect's structures and on the perfect cell, with the atoms held. Those are the states that were stable in r²SCAN or might become so, and the hybrid hasn't tested any other charge. The valence-band top is the perfect cell's highest level, moved by r²SCAN's step from its k-point to the true top, and the gap of 4.8 eV is DD-RSH-CAM's by our DFT code. These values leave out spin–orbit coupling, which narrows the ground state's gap by 0.06 eV. DD-RSH-CAM's share of exact exchange falls from 100% at short range to 25% at long range, which is the inverse of the crystal's electronic permittivity, and is half way between at 0.4 Å. Where a band edge is made of d levels whose shell isn't full, DD-RSH-CAM's gap can be far too wide: by 1 to 3 eV in the monoxides from MnO to NiO (Liu et al., 2020, J. Phys.: Condens. Matter 32, 015502). In our tests it is 0.7 eV too wide in TiO₂, whose shell is empty, and in LiCoO₂, whose cobalt has no moment, it is 6.5 eV where HSE06 gives 4.2.", "As the Fermi level rises through the gap, the defect's charge goes from +1 to −1. (+1/−1) lies 2.14 eV above the valence-band top and 2.71 eV below the conduction-band bottom. It takes more than one electron at once (negative U), and there the charge 0 lies 0.28 eV higher.", "Counting from the valence-band top, the study from r²SCAN's energies, in HSE06's gap of 3.4 eV, has (+1/−1) at 1.31 eV. That puts (+1/−1) 2.11 eV below HSE06's conduction-band bottom.", "At a charge of −1, it has 8 O at 2.49 to 2.58 Å, where Bi had 8 O at 2.35 to 2.51 Å. At a charge of +1, it has 8 O at 2.24 to 2.34 Å, where Bi had 8 O at 2.35 to 2.51 Å.", "At a charge of +1, DD-RSH-CAM leaves a force of 0.9 eV/Å, net of any in the perfect cell, on an atom, so that state might gain up to some tenths of an eV by relaxing.", "The remaining notes are on the crystal's structure and ground state.", "Without spin–orbit coupling, a wide gap in r²SCAN of an oxide of Bi is typically within about 10% of the measured edge of absorption."]}, "run_times": {"this_property": ["Our DFT code, r²SCAN DFPT permittivity and Born charges with their ground state (80 atoms, 18 k-points, further k-points of its own for the field's response): 2.8 min on 16 vCPUs (Intel Xeon).", "Our DFT code, RPA@r²SCAN dielectric matrix at one q-point with its ground state (80 atoms, 1 k-point, 5,237 empty bands, 100 eV screening cutoff): 12 min on 16 vCPUs (Intel Xeon).", "Our DFT code, DD-RSH-CAM single point (80 atoms, 4 k-points): 8.0 min on 32 vCPUs (AMD EPYC).", "Our DFT code, DD-RSH-CAM's screened stand-in single point with band energies (80 atoms, 4 k-points, bands at 3 k-points): 12 min on 32 vCPUs (Intel Xeon).", "Our DFT code, r²SCAN single point (80 atoms, 8 k-points): 13 s on 16 vCPUs (AMD EPYC).", "Our DFT code, HSE06 single point with band energies (80 atoms, 4 k-points, bands at 3 k-points): 6.7 min on 32 vCPUs (AMD EPYC).", "Our DFT code, r²SCAN single point with band energies (80 atoms, 16 k-points, bands at 4 k-points): 65 s on 16 vCPUs (Intel Xeon).", "Our DFT code, r²SCAN DFPT Γ-point phonons, permittivity and Born charges with their ground state (80 atoms, 18 k-points, further k-points of its own for the field's response): 21 min on 16 vCPUs (AMD EPYC).", "pydefect, finite-size charge corrections, 17 runs: 2 to 5 s each on 4 vCPUs, summing to 45 s.", "Its runs, timed or not, include those on the perfect crystal, and the semilocal search for the defect's structures."]}}